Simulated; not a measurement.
{"formula": "AgSn2Sb2", "space_group": "C2/m", "property": "Mössbauer parameters", "of": {"nucleus": "121Sb"}, "method": {"name": "r²SCAN+rVV10", "program": "dft", "known_error": "In our tests its isomer shifts missed 16 measured ones by 0.5 mm/s on average, and its quadrupole couplings missed 83 measured ones of various elements, three of them Sb's, by 10% in the median."}, "notes": ["The parameters are for atoms at rest. Velocities are for the γ ray of 37.13 keV. The coupling is eQVzz, for the ground level's tabulated quadrupole moment Q of −543 mb (Stone, IAEA, INDC(NDS)-0833, 2021).", "The isomer shift is against InSb, from the density at the nucleus by a straight line that is fitted to the measured shifts of 16 sites. In our tests that line put InSb itself at +0.47 mm/s, and not at zero. How well it ranks similar crystals hasn't been tested.", "Spin–orbit coupling is left out, which can move the gradients at and beside Sn and Sb. In our tests it moved some heavy elements' by next to nothing, and Bi's in Bi₂Se₃ by over half.", "Where the asymmetry is near 1, the signs and Vzz's axis say little."], "caution": "Some of these results are doubtful; see the notes after them.", "structure": {"cell": {"a": 7.543, "b": 4.356, "c": 8.825, "beta": 107.04}, "sites": [["Ag", "2a", 0, 0, 0], ["Sn", "4i", 0.1263, 0, 0.3707], ["Sb", "4i", 0.3969, 0, 0.1894]], "relaxed_in": "r²SCAN+rVV10", "starting_structure": "a calculated one from the Alexandria database"}, "values": {"sites": {"Sb": {"isomer_shift_mm_per_s": -1.29, "quadrupole_coupling_mm_per_s": -0.36, "Vzz_1e21_V_per_m2": 0.83, "asymmetry": 0.87, "Vzz_axis": "at 71° to its shortest bond (to Sn)"}}}, "ground_state": {"method": "r²SCAN+rVV10", "program": "dft", "energy_above_hull_meV_per_atom": 85, "magnetic_order": "none"}, "notes_on_the_results": {"notes": ["At Sb, a coarser mesh of k-points changes the quadrupole coupling by 0.03 mm/s.", "By Löwdin's projections, Sb's valence shell holds 1.71 s and 3.49 p electrons, of which the p orbital along the axis of Vzz holds 1.19 electrons, and the two across it 1.15 each on average. These counts move charge from anions to cations, so they compare only between sites with like neighbours, and to about 0.03 electron. In our tests an imbalance of under 0.2 electron followed the gradient poorly. In a few test crystals an s electron was worth about −19 mm/s of shift, and a p electron +1.", "The remaining notes are on the crystal's structure and ground state.", "The crystal's structure is within 0.1 Å of space group R-3m."]}, "run_times": {"this_property": ["r²SCAN+rVV10 single point with electric field gradients, 2 runs (5 atoms): 12 s (1,575 k-points) and 22 s (3,249 k-points) on 16 vCPUs (AMD EPYC).", "r²SCAN+rVV10 single point (5 atoms, 720 k-points): 12 s on 16 vCPUs (AMD EPYC).", "Together these used 12 vCPU-minutes."]}}